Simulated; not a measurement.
{"formula": "Cd3MnBr8", "space_group": "R-3m", "property": "effective masses", "method": {"name": "r²SCAN+U+rVV10 without spin–orbit coupling or phonons, as the bare bands' conductivity masses, averaged over each edge's carriers at 300 K", "program": "The DFT code and BoltzTraP2 26.3.1", "known_error": "We have no test on magnets, whose masses depend strongly on the functional and the U."}, "notes": ["A carrier's mass is the harmonic mean over directions.", "The distance to the next band is the least at one k-point, among the states within 0.1 eV of the edge.", "The masses are averaged over magnetic domains.", "The moments are held in their order, which a real crystal may have lost at 300 K. Another order, even of nearly the same energy, can halve or double a heavy mass.", "These masses can depend strongly on the U, and with the same U two codes differed by a quarter in one of our tests. Real carriers in such a crystal may hop as small polarons, which are left out.", "The remaining notes are on the crystal's structure and ground state.", "In our tests on five chlorides and bromides, the gap in r²SCAN with a U was up to 1.5 eV too narrow.", "r²SCAN+U+rVV10 can choose the wrong magnetic order, or give one to a crystal that really has none."], "structure": {"cell": {"a": 7.906, "c": 18.856}, "sites": [["Cd", "9d", 0.5, 0, 0.5], ["Mn", "3b", 0, 0, 0.5], ["Br", "6c", 0, 0, 0.2498], ["Br", "18h", 0.1627, 0.8373, 0.5821]], "relaxed_in": "r²SCAN+U+rVV10 (U = 1.7 eV on Mn)", "starting_structure": "a calculated one from the Alexandria database"}, "values": {"electron_mass_mₑ": 0.32, "electron_masses_by_direction_mₑ": {"in the ab plane": 0.3, "along c": 0.35}, "electron_density_of_states_mass_mₑ": 0.31, "effective_density_of_conduction_states_at_300_K_per_cm3": 4.3e+18, "distance_to_the_next_conduction_band_of_its_spin_eV": 0.3, "hole_mass_mₑ": 1.9, "hole_masses_by_direction_mₑ": {"in the ab plane": 2.0, "along c": 1.8}, "hole_density_of_states_mass_mₑ": 2.7, "effective_density_of_valence_states_at_300_K_per_cm3": 1.1e+20, "distance_to_the_next_valence_band_of_its_spin_eV": 0.15}, "ground_state": {"method": "r²SCAN+U+rVV10", "program": "dft", "energy_above_hull_meV_per_atom": 3, "magnetic_order": "antiferromagnetic"}, "notes_on_the_results": {"notes": ["The magnetic cell is twice as large as the crystal's primitive cell. That folds the bands, so the next band can be the same one, brought from another wavevector.", "The remaining notes are on the crystal's structure and ground state.", "The crystal's relaxation began in space group C2/m with 12 atoms in the primitive cell, and ended within 0.03 Å of the higher symmetry of space group R-3m.", "The spins lie 7.8 Å or more apart and hardly couple, so they would be paramagnetic at all but the lowest temperatures."]}, "run_times": {"this_property": ["r²SCAN+U+rVV10 single point with band energies, 7 runs (24 atoms, 64 k-points, spin-polarised): from 36 s (bands at 1 k-point) to 5.8 min (bands at 262 k-points) on 16 vCPUs (Intel Xeon), summing to 21 min.", "BoltzTraP2, band interpolation and Boltzmann transport (24 atoms, 16 bands, 635 irreducible k-points): 33 s on 4 vCPUs (AMD EPYC).", "Together these used 5.6 vCPU-hours."]}}